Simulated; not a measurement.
{"formula": "Rb2ZnBr4", "space_group": "P2_1/c", "property": "spin–orbit splittings at the band edges", "method": {"name": "r²SCAN with spin–orbit coupling", "program": "dft", "known_error": "In our tests on 11 semiconductors with no atom heavier than tellurium, r²SCAN's split-off energies were typically 5% under the measured ones (in Carrier and Wei, arXiv:cond-mat/0403409), while its gaps are usually too narrow, and its spin splittings have had only one test against measurement (Sakano et al., arXiv:1205.3005)."}, "notes": ["The bands, and so the gap, were made self-consistent with spin–orbit coupling, with no atom moved.", "The crystal has an inversion, which with time reversal keeps every level twofold, so no band's spins are split.", "The remaining notes are on the crystal's structure and ground state.", "The gap of a halide in r²SCAN+rVV10 is typically 25 to 35% too narrow, by our tests."], "values": {"r²SCAN_gap_without_the_coupling_eV": 4.46, "r²SCAN_gap_with_the_coupling_eV": 4.37, "valence_top_at": "Γ", "conduction_bottom_at": "Γ", "valence_spin_splitting_meV": 0, "valence_spin_splitting_coefficient_α_eV_Å": 0, "conduction_spin_splitting_meV": 0, "conduction_spin_splitting_coefficient_α_eV_Å": 0}, "structure": {"cell": {"a": 7.487, "b": 9.576, "c": 15.439, "beta": 120.88}, "sites": [["Rb", "4e", 0.1035, 0.0104, 0.3253], ["Rb", "4e", 0.3409, 0.1186, 0.1065], ["Zn", "4e", 0.3272, 0.7246, 0.0777], ["Br", "4e", 0.1012, 0.6875, 0.6332], ["Br", "4e", 0.2169, 0.6691, 0.4165], ["Br", "4e", 0.344, 0.0241, 0.5813], ["Br", "4e", 0.3304, 0.1897, 0.8041]], "relaxed_in": "r²SCAN+rVV10", "starting_structure": "a calculated one from the Materials Project"}, "ground_state": {"method": "r²SCAN+rVV10", "program": "dft", "energy_above_hull_meV_per_atom": 0, "magnetic_order": "none"}, "notes_on_the_results": {"notes": ["Without the coupling, neither edge is a threefold level that lies clear of the other bands, so no split-off energy is given."]}, "run_times": {"this_property": ["r²SCAN single point (28 atoms, 12 k-points): 18 s on 4 vCPUs (AMD EPYC).", "r²SCAN single point (28 atoms, 40 k-points): 16 s on 16 vCPUs (AMD EPYC).", "r²SCAN single point with band energies, 2 runs (28 atoms, 12 k-points): 11 s (bands at 5 k-points) and 25 s (bands at 55 k-points) on 16 vCPUs (AMD EPYC).", "r²SCAN+SOC single point with band energies (28 atoms, 12 k-points, with a search for the band edges over many further k-points): 30 s on 16 vCPUs (AMD EPYC).", "Together these used 23 vCPU-minutes."]}}